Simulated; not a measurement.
{"series": "The size of Ni on a site of Ta in metals", "what_changes": "the host", "about": "These values are gathered from the members' own records, and the series may have further members that aren't given here. A pair of members is compared in the methods that have both. The methods disagree on it if two put it in opposite orders, each by more than any stated margin, and it's otherwise too close to tell if one is within that margin. Signs are counted likewise. A percentage is null where the mean size is within the margin. Agreement between methods doesn't show that they're right.", "quantities": [{"quantity": "the relaxation volume, in Å³", "methods_and_checks": ["Plane-wave PAW DFT, from supercells' stresses, with each method on its own lattice. On about 4×4×4 k-points the main method (PBEsol, or RPBE in Fe, Co and Ni) missed 63 measured volumes of solutes and vacancies in elemental metals by just over 25% of their mean size on average, with every clear sign right, which narrowly fails a mark that was set beforehand. It was worst in iron and for both vacancies that were checked, whose contractions came out about twice the measured ones. No compound was checked. The series' departures from straight lines depend on the k-mesh, and are unsure."], "members": [{"member": "WC-type TaN", "PBEsol": -2.5, "r²SCAN": -2.5, "RPBE": -2.1}, {"member": "rock-salt TaC", "PBEsol": -0.6, "r²SCAN": -0.2, "RPBE": -0.2}], "agreement": {"margin": 0.7, "all methods": {"on_each_member's_sign": {"agree": 1, "disagree": 0, "too_close_to_tell": 1}, "on_each_pair's_order": {"agree": 1, "disagree": 0}}, "r²SCAN against PBEsol": {"on_each_member's_sign": {"agree": 1, "disagree": 0, "too_close_to_tell": 1}, "on_each_pair's_order": {"agree": 1, "disagree": 0}, "mean_difference": 0.2, "mean_absolute_difference_as_percent_of_the_mean_size": 12.9, "mean_absolute_difference_in_changes_between_members_as_percent_of_their_mean_size": 21.1}, "RPBE against PBEsol": {"on_each_member's_sign": {"agree": 1, "disagree": 0, "too_close_to_tell": 1}, "on_each_pair's_order": {"agree": 1, "disagree": 0}, "mean_difference": 0.4, "mean_absolute_difference_as_percent_of_the_mean_size": 25.8, "mean_absolute_difference_in_changes_between_members_as_percent_of_their_mean_size": 0.0}}}]}